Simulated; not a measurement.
{"material": "amorphous Zr₇₆Y₂₄ oxide", "family": "amorphous high-κ oxides", "design": {"base": "Zr", "second": "Y", "second_percent": 24, "third": null, "third_percent": 0, "fourth": null, "fourth_percent": 0, "nitrogen": 0}, "nominal_atomic_percent": {"O": 65.28, "Y": 8.33, "Zr": 26.39}, "method": "The learned potential PET-MAD-S 1.6 cooled 6 melts of about 98 atoms (starting temperature 3800 to 4300 K) at 84 to 840 K/ps, with its pressure corrected to DFT's, to 45% of their starting temperature, and then to 300 K in a few ps. r²SCAN+rVV10 then relaxed each glass's atoms and volume at 0 K. Springs kept the hot anions from pairing. So fast a quench leaves more disorder than a real glass has, and the composition may really crystallise or unmix. VASP then calculated the cells in r²SCAN+rVV10 at one k-point, without spin. A cell counts as relaxed if no force is over 0.15 eV/Å. A learned potential proposes how the ions follow a strain or a field, and directions in which it slides are pinned. That can leave one cell's modulus a fifth too high. The moduli are Voigt's averages, an upper bound. Neighbours are counted within 1.32 times the cation's usual distance to its three nearest anions, and their means are over the cations. The mean bond length averages each kind of bond's median. The formation energy is from the elements' crystals and molecules, whose runs had their own cutoff and k-meshes, with no correction. The electrons' responses are plain r²SCAN's. The spectrum is of independent electrons on a finer mesh, with the empty bands raised by HSE06's shift. Tauc's line is fitted where α is 30,000 to 200,000 per cm, and no gap is given where it ends well below the cells' lowest transitions. The index is at 633 nm, from ε∞ in a finite field, with that spectrum's dispersion.", "check_against_measurements": {"summary": "Against measurements on dense films and bulk glasses of oxides and oxynitrides, this method's mean error, and its root-mean-square error in a change, were: density 1% low and 5% (45 cases); Young's modulus 18% low and 21% (29 cases); index 1% high and 3% (34 cases); dielectric constant κ 3% low and 37% (76 cases); Tauc gap 13% low and 23% (31 cases, and 1 with no value). Over amorphous materials of all sorts, they were 1% high and 2% for 50 bond lengths, and 1% high and 13% for 53 coordination numbers. No formation energy or thermal conductivity was compared.", "properties": {"density": {"bar": "met", "least_change_taken_as_resolved": "12%"}, "Young's modulus": {"bar": "missed, with an error in a change of 21% (23% among films), against a bar of 11% and 64% for predicting no change", "least_change_taken_as_resolved": "26%"}, "refractive index": {"bar": "missed, with an error in a change of 4.1% among films, against a bar of 3.5% and 19% for predicting no change", "least_change_taken_as_resolved": "7%"}, "dielectric constant κ": {"bar": "missed, with an error in a change of 37% (45% among films), against a bar of 15% and 90% for predicting no change", "least_change_taken_as_resolved": "57%"}, "Tauc gap": {"bar": "missed, with an error in a change of 23%, against a bar of 9% and 39% for predicting no change", "least_change_taken_as_resolved": "26%"}, "mean bond length": {"bar": "missed, with an error in a change of 2.7% among films, against a bar of 2% and 22% for predicting no change", "least_change_taken_as_resolved": "4%"}, "mean coordination number": {"bar": "missed, with an error in a change of 13% (15% among films), against a bar of 10% and 69% for predicting no change", "least_change_taken_as_resolved": "17%"}}}, "known_limit": "In the comparison with measurements, five of nine films with much La or Zr had a calculated κ of 1.6 to 1.8 times the measured one, though two of LaLuO₃ had a third too little. So a rise in κ that comes from adding either may not be real.", "density_g_per_cm3": {"mean": 5.378, "standard_error": 0.069, "cells": 6}, "youngs_modulus_gpa": {"mean": 132.791, "standard_error": 4.716, "cells": 6}, "refractive_index": {"mean": 2.122, "standard_error": 0.02, "cells": 4}, "static_dielectric_constant": {"mean": 21.505, "standard_error": 1.736, "cells": 4}, "tauc_gap_ev": {"mean": 5.19, "standard_error": 0.067, "cells": 4}, "mean_coordination": {"mean": 6.564, "standard_error": 0.045, "cells": 6}, "mean_bond_length_angstrom": {"mean": 2.176, "standard_error": 0.004, "cells": 6}, "formation_energy_ev_per_atom": {"mean": -3.717, "standard_error": 0.009, "cells": 6}, "reuss_lower_bound_on_youngs_modulus_gpa": 120.228, "neighbours": {"O": {"Y": {"number": 0.852, "median_distance_angstrom": 2.316}, "Zr": {"number": 2.635, "median_distance_angstrom": 2.131}}, "Y": {"O": {"number": 6.812, "median_distance_angstrom": 2.316}}, "Zr": {"O": {"number": 6.487, "median_distance_angstrom": 2.131}}}, "spectrum": {"note": "Near and below the gap it includes the defect states that so fast a quench leaves.", "photon_energy_ev": [4.2, 4.7, 5.2, 5.7, 6.2, 6.7, 7.2, 7.7, 8.2], "epsilon_2": [0.0, 0.0, 0.047, 0.457, 1.732, 3.325, 4.757, 5.541, 5.731]}, "notes_on_the_results": {"remarks": ["4 of the 6 melts showed Bragg peaks at first, and ended amorphous only when cooled again, faster.", "HSE06's highest filled and lowest empty levels at Γ, which may be a defect's, lie 4.73, 5.20, 4.97, 5.08 eV apart in the cells. It puts the six levels on each side of the gap 1.12 eV further apart, on average, than r²SCAN does.", "Tauc's line is fitted to the cells' mean r²SCAN spectrum of independent electrons, raised by that much, where α is 30,000 to 200,000 cm⁻¹. α first reaches 10,000 cm⁻¹ at 5.35 eV and 100,000 cm⁻¹ at 5.95 eV.", "The cells' own indices are 2.083, 2.137, 2.169, 2.096, and those cells' mean density is 5.336 g/cm³."]}, "run_times": ["melt and quench on the learned potential PET-MAD-S 1.6 (with VASP's single points, to correct its pressure), 6 runs (98 atoms): 3,206 to 6,811 s each on 4 vCPUs (Intel Xeon).", "r²SCAN+rVV10 relaxation in VASP, 6 runs (98 atoms): 372 to 3,156 s each on 16 vCPUs (AMD EPYC, Intel Xeon).", "r²SCAN response to a field in VASP, 4 runs (98 atoms): 1,116 to 2,721 s each on 16 vCPUs (AMD EPYC, Intel Xeon).", "r²SCAN+rVV10 force constants in VASP, 4 runs (98 atoms): 499 to 689 s each on 16 vCPUs (AMD EPYC, Intel Xeon).", "r²SCAN+rVV10 elastic constants in VASP, 6 runs (98 atoms): 729 to 1,443 s each on 16 vCPUs (AMD EPYC, Intel Xeon).", "HSE06 levels in VASP, 4 runs (98 atoms): 281 to 346 s each on 16 vCPUs (AMD EPYC).", "r²SCAN optical spectrum in VASP, 4 runs (98 atoms): 535 to 1,282 s each on 16 vCPUs (AMD EPYC, Intel Xeon)."]}